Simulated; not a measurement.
{"formula": "Ag2CdSnS4", "space_group": "Pc", "property": "surface energy and band edges", "of": {"face": "(1 0 0)", "terminations": ["Ag, with S at 0.70 Å and Ag at 1.36 Å beneath it as cut", "S, with Cd at 0.57 Å beneath it as cut"]}, "method": {"name": "r²SCAN+rVV10 on a slab", "program": "dft"}, "notes": ["The cut breaks 8.0 Ag–S (2.54 to 2.57 Å) and 2.7 Cd–S (2.54 Å) bonds per nm², for the two new faces together.", "The slab's two sides differ, so its energy and stress are their means, and any pair of numbers is in the order of the terminations.", "The slab is bare and stoichiometric. A learned potential (PET-OMat) chose its cut.", "The values leave out spin–orbit coupling.", "The remaining notes are on the crystal's structure and ground state.", "r²SCAN+rVV10 puts Cu's and Ag's filled d levels too high, so such a compound's gap is typically 0.6 to 1.1 eV too narrow, and can close."], "caution": "Some of these results are doubtful; see the notes after them.", "values": {"mean_surface_energy_J_per_m2": null, "ionisation_energy_eV": null, "electron_affinity_eV": null}, "structure": {"cell": {"a": 6.73, "b": 7.037, "c": 10.608, "beta": 129.5}, "sites": [["Ag", "2a", 0, 0.1566, 0], ["Ag", "2a", 0.2629, 0.3293, 0.7515], ["Cd", "2a", 0.7474, 0.324, 0.2448], ["Sn", "2a", 0.4981, 0.1742, 0.4981], ["S", "2a", 0.1353, 0.3306, 0.2552], ["S", "2a", 0.3736, 0.1474, 0.9961], ["S", "2a", 0.6271, 0.3324, 0.7421], ["S", "2a", 0.8579, 0.1781, 0.5]], "relaxed_in": "r²SCAN+rVV10", "starting_structure": "a calculated one from the Open Quantum Materials Database", "slab": {"atoms": 48, "thickness_A": 15.6, "surface_cell": {"a": 7.04, "b": 10.61, "gamma": 90.0}}}, "ground_state": {"method": "r²SCAN+rVV10", "program": "dft", "energy_above_hull_meV_per_atom": 6, "magnetic_order": "none"}, "notes_on_the_results": {"notes": ["As cut, the slab seems to have an electric field inside, from a polar cut or from charge that passes between its sides, and it wasn't relaxed. Another termination of this face needn't have one. Such a field tilts a slab's levels, and makes its energy depend on its thickness. So its figures are unreliable, and none is given as a value."], "on_the_method": {"known_error": "None applies, since it gives no value."}}, "run_times": {"this_property": ["The learned potential PET-OMat, first guess at the structure, which DFT may not use (16 atoms): 16 s on 4 vCPUs (AMD EPYC).", "The learned potential PET-OMat, screening and relaxations of candidate slabs, 5 runs (at most 128 atoms): from 27 s (1 face) to 8.1 min (16 faces) on 16 vCPUs, summing to 15 min.", "r²SCAN+rVV10 relaxation in a fixed cell, 2 runs (12 k-points, cell with vacuum, 5 steps): 35 s (32 atoms) and 60 s (48 atoms) on 16 vCPUs (AMD EPYC).", "r²SCAN+rVV10 single point, 25 runs: from 13 s (16 atoms, 100 k-points) to 3.4 min (48 atoms, 72 k-points, cell with vacuum) on 16 vCPUs (AMD EPYC), summing to 30 min.", "r²SCAN+rVV10 single point (32 atoms, 6 k-points, cell with vacuum): 36 s on 4 vCPUs (AMD EPYC).", "r²SCAN+rVV10 single point with band energies (48 atoms, 20 k-points, bands at 20 k-points, cell with vacuum): 93 s on 16 vCPUs (AMD EPYC).", "r²SCAN+rVV10 single point with band energies (16 atoms, 54 k-points, bands at 1 k-point): 26 s on 4 vCPUs (AMD EPYC).", "HSE06 single point (16 atoms, 54 k-points): 37 s on 32 vCPUs (AMD EPYC).", "HSE06 single point (32 atoms, 6 k-points, cell with vacuum): 99 s on 16 vCPUs (AMD EPYC).", "Together these used 14 vCPU-hours.", "These runs were for 8 cuts of its faces together."]}}